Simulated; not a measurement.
{"formula": "La2YAlO", "space_group": "P4/mmm", "property": "electric field gradients and quadrupole couplings", "method": {"name": "r²SCAN", "program": "dft", "known_error": "In our tests on 74 crystals, 83 quadrupole couplings of various elements lay typically 10% from the measured ones, and within 25% four times in five, though small ones can be far off."}, "notes": ["The gradients are for atoms at rest. Vzz is the tensor's principal value of largest size. A coupling is the size of eQVzz/h, for the isotope's tabulated quadrupole moment Q (Stone, IAEA, INDC(NDS)-0833, 2021)."], "caution": "Some of these results are doubtful; see the notes after them.", "structure": {"cell": {"a": 5.06, "c": 4.717}, "sites": [["La", "2e", 0, 0.5, 0.5], ["Y", "1a", 0, 0, 0], ["Al", "1c", 0.5, 0.5, 0], ["O", "1b", 0, 0, 0.5]], "relaxed_in": "r²SCAN", "starting_structure": "a calculated one from the Alexandria database"}, "values": {"sites": {"La": {"Vzz_1e21_V_per_m2": -6.68, "asymmetry": 0.25, "isotope": "139La", "quadrupole_coupling_size_MHz": 33.3, "highest_NQR_line_MHz": 7.09}, "Y": {"Vzz_1e21_V_per_m2": -9.71, "asymmetry": 0.0}, "Al": {"Vzz_1e21_V_per_m2": -0.81, "asymmetry": 0.0, "Vzz_axis": "along c", "isotope": "27Al", "quadrupole_coupling_size_MHz": 2.86, "highest_NQR_line_MHz": 0.859}, "O": {"Vzz_1e21_V_per_m2": 0.4, "asymmetry": 0.0, "isotope": "17O", "quadrupole_coupling_size_MHz": 0.247, "highest_NQR_line_MHz": 0.074}}}, "ground_state": {"method": "r²SCAN", "program": "dft", "energy_above_hull_meV_per_atom": 51, "magnetic_order": "none"}, "notes_on_the_results": {"notes": ["By Löwdin's projections, Al's p orbital along the axis of Vzz holds 0.79 electrons, and the two across it 0.80 each on average. These counts move charge from anions to cations, so they compare only between sites with like neighbours, and to about 0.03 electron. In our tests an imbalance of under 0.2 electron followed the gradient poorly.", "At La, Y and O, a coarser mesh of k-points may change the gradient by up to a quarter, or by 0.04 × 10²¹ V/m² where it is small."]}, "run_times": {"this_property": ["r²SCAN single point with electric field gradients, 2 runs (5 atoms): 15 s (1,458 k-points) and 22 s (3,072 k-points) on 4 vCPUs (AMD EPYC).", "r²SCAN single point (5 atoms, 686 k-points): 12 s on 4 vCPUs (AMD EPYC).", "Together these used 3.3 vCPU-minutes."]}}